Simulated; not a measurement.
{"formula": "MgNi3C", "space_group": "Pm-3m", "property": "relaxed structure and ground state", "method": {"name": "PBEsol", "program": "dft", "in_general": "The crystal is relaxed with density functional theory in a plane-wave PAW code, using PBEsol, a GGA functional, with spin. DFT starts from a learned potential's guess (PET-MAD or PET-OMat) where that lies near the starting structure, and from the starting structure too where the guess goes far. A few collinear magnetic orders are tried wherever a moment survives, and the relaxation keeps the starting symmetry unless such an order lowers it. All this is at 0 K, for perfectly ordered crystals, without zero-point energy, spin–orbit coupling, a Hubbard U or long-range dispersion forces."}, "structure": {"cell": {"a": 3.772}, "sites": [["Mg", "1a", 0, 0, 0], ["Ni", "3c", 0, 0.5, 0.5], ["C", "1b", 0.5, 0.5, 0.5]], "relaxed_in": "PBEsol", "starting_structure": "a calculated one from the Materials Project", "before_relaxation": {"space_group": "Pm-3m", "cell": {"a": 3.784}, "sites": [["Mg", "1a", 0, 0, 0], ["Ni", "3c", 0, 0.5, 0.5], ["C", "1b", 0.5, 0.5, 0.5]]}}, "values": {"volume_Å3_per_atom": 10.73, "density_g_per_cm3": 6.57, "formation_energy_eV_per_atom": -0.165, "band_gap_eV": 0.0, "magnetic_order": "none"}, "notes_on_the_results": {"notes": ["Relaxed MgNi₃C: space group Pm-3m, 5 atoms in the primitive cell, 10.73 Å³ per atom, 6.57 g/cm³", "Neighbours: Mg has 12 Ni at 2.67 Å [cuboctahedron]. Ni has 2 C at 1.89 Å (180° apart), 4 Mg at 2.67 Å and 8 Ni at 2.67 Å. C has 6 Ni at 1.89 Å [CNi₆ octahedron]. The shortest Mg–Mg distance is 3.77 Å.", "Formation energy: −0.165 eV per atom, from hcp Mg (space group P6_3/mmc), ferromagnetic fcc Ni (space group Fm-3m) and graphite (space group P6_3/mmc).", "Magnetism: no moments. No lower state came from starting with parallel or opposed spins.", "Band gap (PBEsol): none, so it is a metal. The density of states at the Fermi level, averaged over about 0.1 eV, is 1.07 per eV per atom."]}, "run_times": {"this_calculation": ["PBEsol single point, 12 runs: from 3 s (5 atoms, 864 k-points, light settings) to 15 s (10 atoms, 7×7×7 k-mesh, spin-polarised, light settings) on 4 vCPUs, summing to 79 s.", "PBEsol relaxation (5 atoms, 686 k-points, 6 steps): 13 s on 4 vCPUs (Intel Xeon).", "PBEsol single point with band energies (5 atoms, 864 k-points, bands at 140 k-points): 5 s on 4 vCPUs (AMD EPYC).", "Together these used 6.5 vCPU-minutes."]}}